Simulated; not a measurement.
{"formula": "ZnS", "space_group": "P6_3mc", "property": "a calculation that gave no result", "of": {"calculation": "a search for hops in a learned potential", "settings": {"ion": "S", "by": "vacancy"}}, "method": {"name": "a search for hops in a learned potential, for the crystal as relaxed in r²SCAN", "program": "UPET 0.3.1, and the DFT code"}, "notes": ["The remaining notes are on the crystal's structure and ground state.", "The gap in r²SCAN is typically 20 to 30% too narrow, by our tests."], "structure": {"cell": {"a": 3.81, "c": 24.913}, "sites": [["Zn", "2a", 0, 0, 0], ["Zn", "2b", "1/3", "2/3", 0.1249], ["Zn", "2b", "1/3", "2/3", 0.3751], ["Zn", "2b", "1/3", "2/3", 0.75], ["S", "2a", 0, 0, 0.0937], ["S", "2b", "1/3", "2/3", 0.2186], ["S", "2b", "1/3", "2/3", 0.4688], ["S", "2b", "1/3", "2/3", 0.8438]], "relaxed_in": "r²SCAN", "starting_structure": "a measured one from the Crystallography Open Database"}, "ground_state": {"method": "r²SCAN", "program": "dft", "energy_above_hull_meV_per_atom": 0, "magnetic_order": "none"}, "notes_on_the_results": {"notes": ["No barrier is given for S by vacancies, since the search in the learned potential failed to reach the saddle of a hop that may decide the barrier, and a second search, in PET-OMat, gave no sound path either. So DFT had no sound path to calculate. The search ran in the learned potential PET-MAD, in a supercell of 64 atoms that repeats every 7.6 Å, with the crystal's lattice held. The vacancy and its saddles were then relaxed again in a cell of 256 atoms (15.2 Å), whose energies are given. The potential has no notion of charge. The vacancy is lowest at S4. It is 0.02 eV higher at S3, 0.03 eV higher at S2 and 0.03 eV higher at S1. Energies are counted from the vacancy's lowest form. The vacancy's lowest hops are one from S1 to S1, of 3.81 Å along a, with its saddle at 0.72 eV (2.19 in the smaller cell); one from S3 to S1, of 3.81 Å, at 1.24 eV (2.75 in the smaller cell); one from S4 to S2, of 3.82 Å, at 1.58 eV (2.89 in the smaller cell); one from S4 to S4, of 3.81 Å along a, at 2.02 eV in the smaller cell. A saddle that is given only for the smaller cell couldn't be followed into the larger. Of 8 candidate hops, 5 were followed to a saddle, and 1 of those proved to be several hops in a row. As the potential relaxes them, without DFT, the hops that it followed to a saddle cross the crystal in the ab plane at 0.72 eV, which fails a check and may be far off. That figure doesn't count as a value. Halfway along, and roughly relaxed by the potential in the smaller cell, one hop whose saddle wasn't reached lies at 1.54 eV. The search broke down there, so that is no result. Its band had its highest image at 2.73 eV when given up, which is no result either. The search was then repeated with PET-OMat as the potential. As the potential relaxes them, without DFT, the hops that it followed to a saddle cross the crystal in the ab plane at 1.22 eV, which fails a check and may be far off. That figure doesn't count as a value. Halfway along, and roughly relaxed by the potential in the smaller cell, one hop whose saddle wasn't reached lies at 1.97 eV. The search broke down there, so that is no result. Its band had its highest image at 6.43 eV when given up, which is no result either. Every barrier, place, length and energy here, but the perfect crystal's, comes from structures that the learned potential relaxed and DFT didn't. Fixed settings of the search for hops, unless a run says otherwise: BFGS relaxes the defect's forms to 0.015 eV/Å or for 150 steps, whichever comes first. Each hop is first relaxed halfway along, in up to 5 of the roomiest ways past the atoms in between. Only hops that may bear on a barrier, and a few more, get a band, by one of those ways. Another way gets one only if its middle lies below that band's top, so a lower way can be missed. A band starts with 5 to 9 images between its ends, and has springs of 1 eV/Å² and the improved tangent. FIRE moves it to 0.3 eV/Å or for 25 steps, and then, with its top image climbing and looser limits for the others, to 0.04 eV/Å or for 80 steps. A band that passes a resting place is split there. A top image that hasn't settled is then moved on its own, by BFGS. A hop is given up if its ends relax to other places, if over 0.12 eV/Å is left on its top image, or if an atom jumps over 2.2 Å between images. In a larger cell BFGS relaxes each form and saddle to 0.01 eV/Å or for 110 steps, with a saddle kept from moving along its band. Any band still running 120 minutes into the search is stopped, and so is any relaxation at 180 minutes. Within one search, any second potential only recalculates the energies, with no atom moved, and its figures aren't given here."]}, "run_times": {"this_calculation": ["The learned potential PET-MAD, relaxations and nudged elastic bands for a vacancy's hops, then single points of the smaller cell in PET-OMat (63 atoms, at least 5 paths, minima and saddles relaxed again with 255 atoms): 13 min on 16 vCPUs (AMD EPYC).", "The learned potential PET-OMat, relaxations and nudged elastic bands for a vacancy's hops, then single points of the smaller cell in PET-MAD (63 atoms, at least 6 paths, minima and saddles relaxed again with 255 atoms): 16 min on 16 vCPUs (Intel Xeon).", "Together these used 7.7 vCPU-hours."]}}